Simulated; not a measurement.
{"formula": "La3CuGeSe7", "space_group": "P6_3", "property": "point defect", "of": {"defect": "Mg on Cu's site"}, "method": {"name": "HSE06 supercell at one k-point, with the atoms held where r²SCAN+rVV10 left them after a search in PBEsol, and corrected for its size", "program": "VASP 6.6.1, with our DFT code for the band gap and the permittivities, and pydefect 0.10.1 for the correction"}, "notes": ["Charges from +1 to −1 were calculated, in a supercell of 48 atoms whose images lie 10.7 Å apart. There, at one mean-value k-point, away from Γ, VASP relaxed nine defect structures with PBEsol, and then, with r²SCAN+rVV10, the best at each charge that the defect held. A relaxation stops, often at its first step in the second functional, once it is predicted to gain under 4 meV more in the first or 8 meV in the second, and that gain is counted. One that runs out of steps may have up to 50 meV left. The size correction (after Kumagai and Oba) uses a static permittivity of 15.0 to 16.9 by axis.", "Only the nearest neighbours are listed, so longer bonds may be left out.", "A shallow level's depth isn't the hybrid's own, since the model takes its mass and permittivity from the study in r²SCAN.", "The remaining notes are on the crystal's structure and ground state.", "r²SCAN+rVV10 puts Cu's and Ag's filled d levels too high, so such a compound's gap is typically 0.6 to 1.1 eV too narrow, and can close."], "caution": "Some of these results are doubtful; see the notes after them.", "values": {"host_band_gap_eV": 2.15, "stable_charges": [1, 0], "further_charges_may_be_stable": true, "transition_levels": [{"charges": "+1/0", "above_valence_band_eV": 2.11, "below_conduction_band_eV": 0.03, "kind": "shallow donor"}]}, "structure": {"cell": {"a": 10.718, "c": 6.154}, "sites": [["La", "6c", 0.1306, 0.3562, 0], ["Cu", "2a", 0, 0, 0.0274], ["Ge", "2b", "1/3", "2/3", 0.4147], ["Se", "2b", "1/3", "2/3", 0.7924], ["Se", "6c", 0.0926, 0.2524, 0.5165], ["Se", "6c", 0.1006, 0.5797, 0.2644]], "relaxed_in": "r²SCAN+rVV10", "starting_structure": "a measured one from the Crystallography Open Database"}, "ground_state": {"method": "r²SCAN+rVV10", "program": "our DFT code", "energy_above_hull_meV_per_atom": 0, "magnetic_order": "none"}, "notes_on_the_results": {"notes": ["VASP then ran HSE06 on two of the defect's structures and on the perfect cell, with the atoms held. Those are the states that were stable in r²SCAN or might become so, and the hybrid hasn't tested any other charge. The valence-band top is the perfect cell's highest level, moved by r²SCAN's step from its k-point to the true top, and the gap of 2.1 eV is HSE06's by our DFT code.", "As the Fermi level rises through the gap, the defect's charge goes from +1 to 0. (+1/0) is shallow: no deeper state of its electron was found, and a hydrogen-like model with a calculated band mass of 0.61 free-electron masses binds it by roughly 0.034 eV. No negative state was found to be stable in the gap.", "Counting from the valence-band top, the study from r²SCAN+rVV10's energies, in the same gap, has (+1/0) shallow, about 0.034 eV from the conduction-band bottom by a hydrogen-like model.", "At a charge of +1, it has 6 Se at 2.58 to 3.09 Å and 1 Cu at 2.59 Å, where Cu had 3 Se at 2.37 Å, and lies 1.0 Å off the site.", "In HSE06 some of the charge is in a band at a charge of 0, so that state is left out.", "Much of the conduction-band bottom lies on La, whose 4f levels r²SCAN+rVV10 misplaces, so the defect's levels are less sure than usual. At a charge of −1 the extra electrons spread widely from each of the search's usual starting structures that settled in PBEsol, whose conduction band lies too low. So three distorted starting structures were relaxed again at a k-point where that band lies 0.26 eV higher. None gave a settled structure with those electrons localised in the gap. A DX centre isn't ruled out.", "These further numbers aren't settled. A state at a charge of 0 isn't counted, since some of the charge is in a band. If it is counted, then by HSE06's own states, at +1 and 0, (+1/0) lies 0.08 eV below the conduction-band bottom. The energy of so spread an electron depends on the cell. At its one k-point, the perfect crystal's lowest empty level lies 0.19 eV above the conduction-band bottom, and the electron gains up to 0.11 eV by exchange with itself."], "on_the_method": {"known_error": "Twenty donors' levels were 0.13 eV from measured ones on average, but the eight deeper than 0.1 eV were 0.3 off and the worst 1.2."}}, "run_times": {"this_property": ["Our DFT code, r²SCAN single point (24 atoms, 36 k-points): 44 s on 4 vCPUs (AMD EPYC).", "Our DFT code, r²SCAN single point (24 atoms, 96 k-points): 24 s on 16 vCPUs (AMD EPYC).", "Our DFT code, r²SCAN single point with band energies, 2 runs (24 atoms, 36 k-points): 26 s (bands at 18 k-points) and 40 s (bands at 38 k-points) on 16 vCPUs (AMD EPYC).", "Our DFT code, HSE06 single point with band energies (24 atoms, 36 k-points, bands at 4 k-points): 9.7 min on 32 vCPUs (AMD EPYC).", "Our DFT code, r²SCAN single point with band energies (24 atoms, 45 k-points, bands at 4 k-points): 46 s on 4 vCPUs (AMD EPYC).", "Our DFT code, r²SCAN DFPT Γ-point phonons, permittivity and Born charges with their ground state (24 atoms, 45 k-points, further k-points of its own for the field's response): 3.2 min on 16 vCPUs (AMD EPYC).", "pydefect, finite-size charge corrections, 10 runs: 2 to 3 s each on 4 vCPUs (AMD EPYC), summing to 25 s.", "Its runs, timed or not, include those on the perfect crystal, and the semilocal search for the defect's structures."]}}